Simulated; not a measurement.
{"formula": "Y3Rh3Ga8", "space_group": "Immm", "property": "surface energy and work function", "of": {"face": "(0 1 1)", "terminations": ["half a plane of Ga, with Rh at 0.88 Å beneath it as cut", "half a plane of Ga, with Ga at 0.93 Å and Y at 1.23 Å beneath it as cut"]}, "method": {"name": "r²SCAN on a slab", "program": "dft", "known_error": "In our r²SCAN tests, work functions were 0.2 eV too low on average and up to 0.7 (37 faces of 16 crystals), and five elements' mean surface energies within 21% of measurement; compounds' are untested."}, "notes": ["The surface stress is rough: in our test on one face of a metal, it went from 0.8 to 1.9 N/m with the mesh and the thickness.", "The cut leaves half of one plane on each side, and a face that ends in a whole plane can have very different values.", "The cut breaks 19.9 Y–Ga (3.03 to 3.22 Å), 9.2 Ga–Ga (2.55 to 3.00 Å), 7.6 Rh–Ga (2.53 to 2.59 Å) and 6.1 Y–Rh (3.40 Å) bonds per nm², for the two new faces together.", "The slab's two sides differ, so its energy and stress are their means, and any pair of numbers is in the order of the terminations.", "The slab is bare and stoichiometric. A learned potential (PET-OMat) chose its cut and starting positions, from which r²SCAN relaxed it, with its middle held. A reconstruction may have been missed, and no other thickness was tried."], "values": {"mean_surface_energy_J_per_m2": 1.41, "work_function_eV": [4.1, 4.29], "mean_tensile_surface_stress_averaged_over_directions_N_per_m": 0.8, "outer_atoms_move_out_from_slab_middle_A": [{"Ga": -0.07}, {"Ga": -0.49}]}, "structure": {"cell": {"a": 4.171, "b": 9.724, "c": 12.303}, "sites": [["Y", "2a", 0, 0, 0], ["Y", "4i", 0, 0, 0.3285], ["Rh", "2d", 0.5, 0, 0.5], ["Rh", "4h", 0, 0.2236, 0.5], ["Ga", "8l", 0, 0.2832, 0.122], ["Ga", "8l", 0, 0.3688, 0.3297]], "relaxed_in": "r²SCAN", "starting_structure": "a calculated one from the Materials Project", "slab": {"atoms": 56, "thickness_A": 15.3, "surface_cell": {"a": 8.11, "b": 8.34, "gamma": 104.9}}}, "ground_state": {"method": "r²SCAN", "program": "dft", "energy_above_hull_meV_per_atom": 43, "magnetic_order": "none"}, "notes_on_the_results": {"notes": ["Another cut of this face gives 1.38 J/m², as the mean of its two sides."]}, "run_times": {"this_property": ["The learned potential PET-OMat, first guess at the structure, which DFT may not use (14 atoms): 10 s on 4 vCPUs (AMD EPYC).", "The learned potential PET-OMat, screening and relaxations of candidate slabs, 3 runs (at most 112 atoms): from 46 s (1 face) to 6.3 min (14 faces) on 16 vCPUs, summing to 7.9 min.", "r²SCAN relaxation in a fixed cell (28 atoms, 36 k-points, cell with vacuum, 7 steps): 98 s on 4 vCPUs (Intel Xeon 6975P-C).", "r²SCAN single point, 3 runs: from 75 s (28 atoms, 78 k-points, cell with vacuum) to 4.1 min (14 atoms, 819 k-points) on 4 vCPUs, summing to 7.4 min.", "r²SCAN relaxation in a fixed cell, 3 runs (cell with vacuum): from 66 s (70 atoms, 12 k-points, 5 steps) to 3.6 min (56 atoms, 25 k-points, 6 steps) on 16 vCPUs (AMD EPYC), summing to 6.1 min.", "r²SCAN single point, 5 runs: from 64 s (70 atoms, 30 k-points, cell with vacuum) to 2.8 min (56 atoms, 49 k-points, cell with vacuum) on 16 vCPUs (AMD EPYC), summing to 8.4 min.", "Together these used 6.6 vCPU-hours.", "These runs were for 4 cuts of its faces together."]}}